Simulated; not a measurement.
{"formula": "NiSi", "space_group": "Pnma", "property": "dilute substitutional solute", "of": {"solute": "Sc"}, "method": {"name": "r²SCAN supercell, relaxed in a fixed cell and corrected for its strain", "program": "dft", "known_error": "In pure non-magnetic metals, plain r²SCAN missed 22 measured heats of solution by 0.13 eV on average and up to 0.5, 32 changes of volume by 0.6 Å³ and up to 3.8, with transition metals' the worst, and 18 bindings with a vacancy by 0.07 eV and up to 0.2, and all three heats at saturation were 0.3 to 0.7 eV too high; no compound was checked."}, "notes": ["One atom of Sc took the place of one of Si or Ni in a supercell of 64 atoms that repeats every 10.1 Å, and the atoms were relaxed in the fixed cell. Each of two unlike sites was calculated.", "No site between the atoms was calculated. Each relaxation kept its starting symmetry, so a lower form with less would have been missed. Zero-point motion and the entropy of vibrations are left out."], "caution": "The crystal's structure or ground state is in some doubt; see the notes after the results.", "structure": {"cell": {"a": 5.104, "b": 3.354, "c": 5.558}, "sites": [["Ni", "4c", 0.0078, 0.25, 0.1888], ["Si", "4c", 0.1787, 0.25, 0.5841]], "relaxed_in": "r²SCAN", "starting_structure": "a measured one from the Crystallography Open Database"}, "values": {"replaces": "Si", "heat_of_solution_from_its_element_eV": -0.2, "chemical_potential_of_the_replaced_atom_for_that_heat_from_its_element_eV": -0.31, "heat_of_solution_at_saturation_eV": 2.03, "change_of_volume_Å3_per_solute_atom": 6.9}, "ground_state": {"method": "r²SCAN", "program": "dft", "energy_above_hull_meV_per_atom": 0, "magnetic_order": "none"}, "notes_on_the_results": {"notes": ["Its heat of solution on Si is −0.20 eV, counted from hcp Sc (space group P6_3/mmc, ferromagnetic in r²SCAN, unlike the real metal; the moments lower it by about 40 meV per atom), so dissolving it gives off heat. That is for the growth of the host that favours the solute most, with a chemical potential, counted from the element at 0 K, of −0.31 eV for Si, in equilibrium with solid Ni₂Si from the Materials Project. It would be 1.33 eV on Ni, in the growth that favours each. At saturation the heat on Si is 2.03 eV, with chemical potentials, counted from the elements at 0 K, of −2.13 eV for Sc and −0.21 eV for Si, in equilibrium with solid ScNi₂Si₂ from the Materials Project and solid ScNi₆Si₄ from Alexandria. The higher that is, the less dissolves.", "Relaxing moves the nearest atoms: 6 Ni by 0.01 to 0.28 Å outwards; 2 Si by 0.07 Å outwards on average. By the cell's stress and the host's bulk modulus, each atom of Sc would swell the crystal by 6.9 Å³, or 58% of a mean atom's volume. For the fixed cell's strain, 0.02 eV has been taken off its energy there. The Sc has next to no moment.", "The remaining notes are on the crystal's structure and ground state.", "Learned potentials relaxed some other structures of this formula and put them higher, and DFT didn't calculate them, so one may still be lower."]}, "run_times": {"this_property": ["Choice of a supercell: 2 s on 16 vCPUs (Intel Xeon).", "r²SCAN single point, 6 runs: from 8 s (8 atoms, 1,536 k-points) to 3.9 min (64 atoms, 192 k-points) on 16 vCPUs (AMD EPYC), summing to 10 min.", "r²SCAN single point (8 atoms, 1,536 k-points): 13 s on 4 vCPUs (AMD EPYC).", "r²SCAN relaxation in a fixed cell, 4 runs (64 atoms, 3×3×3 k-mesh): from 46 s (5 steps) to 93 s (6 steps) on 16 vCPUs (AMD EPYC), summing to 4.4 min.", "Together these used 4.0 vCPU-hours.", "Its runs, timed or not, include those on the perfect crystal, but not any shared ones behind its elements' energies and its competing phases."]}}